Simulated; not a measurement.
{"step": "NH2N* → NH2* + N*", "face": "Rh(111)", "about": "Part of a network of reactions for the thermal atomic layer deposition of Rh on itself. The slab was cut from the crystal at rev-vdW-DF2's lattice (a = 3.811 Å), and is 6.6 Å thick, with its lowest 50% of atoms held. In rev-vdW-DF2's tests of this slab with Cl, CO and an adatom, a finer k-mesh than the energies' moved an energy of adsorption by up to 0.01 eV (0.6%), a wider cell (where the site was the same) by 0.04 eV (2.1%), and more held layers by 0.06 eV (3.0%), where the percentages are of those energies' mean size. The clean slab has no moment in rev-vdW-DF2, but r²SCAN+rVV10 has a magnetic state that is 3 meV an atom lower, which isn't used.", "method": "Plane-wave PAW DFT in our DFT code. rev-vdW-DF2 made the structures and vibrations, from starts that learned potentials proposed, and r²SCAN+rVV10, optB88-vdW and RPBE are single points on those structures. optB88-vdW is close kin to rev-vdW-DF2, so their agreement shows little, and RPBE has no dispersion, so it binds large fragments too weakly. A star marks what is adsorbed. Each fragment is alone in its cell on a clean face, where a film that grows is crowded and rough. Energies are electronic, with no zero-point energy unless they say so. The slab is Rh64, with its lowest 32 atoms held, in a cell of 1.01 nm² by 22.5 Å, with a dipole correction. Its k-mesh is 2×2 shifted for structures and 3×3 shifted for energies, which are extrapolated from a Gaussian smearing of 0.2 eV. Each energy had a search for lower electronic states. rev-vdW-DF2's also tested for a magnet, and the other methods have spin only where it found one. Wavenumbers are with the slab held still, so by the reduced mass the stretch of a bond to one of its atoms is too low, by up to about half where that atom is much the lighter. Reactants and products are each at their lowest found, and apart, from runs that aren't among those timed here. Atoms count as bonded within 1.22 times the sum of their covalent radii plus 0.1 Å, and hollows of different stacking aren't told apart.", "search": "The learned potential PET-MAD began 18 scans and 40 guesses with the bonds half made, and refined the lowest, which it also tried at 24 other places. Another learned potential climbed from 32 copies of the lowest tops. DFT tried 3 of the lowest paths, and a lower one may exist. Moves between sites and conformers are taken to be faster than the step. One calculator jumped between all these structures, which is the likely cause of any warning on its trajectory's energy.", "known_errors": ["Against 15 barriers of small molecules on Ru, Rh, Ir and NiAl, derived from measurements (three are those of functionals that match molecular beams, one of them RPBE), the mean absolute error was 0.41 eV (46% of the mean size) in rev-vdW-DF2, 0.50 (55%) in r²SCAN+rVV10, 0.35 (39%) in optB88-vdW and 0.16 (18%) in RPBE. On average rev-vdW-DF2 put the 7 from the gas 0.56 eV (77%) too low, the 5 splittings on the surface 0.29 eV (31%) too low and the 3 recombinations 0.28 eV (22%) too high. In rev-vdW-DF2, 29 differences between them of over 0.2 eV (0.87 on average) were 58% off, and 86% had the right sign. So rev-vdW-DF2 missed our pass mark (0.2 eV and 25%, with differences under 50% off and 85% right in sign). RPBE met it. Trends between faces are barely tested. No measured case had a halogen, a precursor or a large ligand, or was on Mo or a silicide.", "A random 162 steps were searched again on PET-MAD alone, about three times as hard and from another seed. In rev-vdW-DF2 its top was over 0.1 eV lower (about 14% of a typical barrier) in 24, and that much higher in 11. Only 10 of the lower ones were converged saddles that lead to the products, and those were at most 0.5 eV lower.", "As a test of the program alone, VASP made r²SCAN+rVV10 single points on the same structures for 1099 steps of smaller fragments without spin. Its barriers differed from our DFT code's by a mean 0.004 eV (0.6% of their mean size), and by at most 0.03."], "outcome": "The top is a saddle that was converged on DFT's forces, with a negative curvature along its mode. DFT relaxations from its two sides gave the structures before and after it. Those could stop at 0.05 eV/Å, so either may be a shelf and no true minimum.", "top_above_the_reactants_eV": {"rev-vdW-DF2": 0.81, "r²SCAN+rVV10": 0.82, "optB88-vdW": 0.77, "RPBE": 0.87, "range": "0.10 eV, 12% of their mean size (0.05 eV without RPBE)"}, "reaction_energy_eV": {"rev-vdW-DF2": -1.07, "r²SCAN+rVV10": -1.26, "optB88-vdW": -1.05, "RPBE": -0.89, "range": "0.37 eV, 35% of their mean size (0.21 eV without RPBE)", "signs": "agree"}, "rates": {"about": "By transition-state theory, at kT/h over the highest in free energy of the top and the two sides, with no tunnelling, diffusion or count of equivalent paths. Where two fragments meet, a constant is per site, and is to be multiplied by both coverages. The adsorbate's atoms vibrate harmonically on a rigid slab, with imaginary modes and those under 50 cm⁻¹ raised to that, which understates the entropy of what is loosely bound.", "°C": [200, 300, 400], "forward": {"rev-vdW-DF2_zero_point_change_to_the_top_eV": -0.07, "rev-vdW-DF2_prefactor_over_the_top_at_300_°C_per_s": "3.8e+12", "log10_rate_constant_per_s": {"rev-vdW-DF2": [4.7, 6.1, 7.1], "r²SCAN+rVV10": [4.5, 5.9, 7.0], "optB88-vdW": [5.1, 6.4, 7.4], "RPBE": [4.0, 5.5, 6.6], "range": [1.1, 0.9, 0.8], "range_without_RPBE": [0.6, 0.5, 0.4]}}, "backward": {"rev-vdW-DF2_zero_point_change_to_the_top_eV": -0.05, "rev-vdW-DF2_prefactor_over_the_top_at_300_°C_per_s": "1.7e+13", "log10_rate_constant_per_s": {"rev-vdW-DF2": [-6.3, -2.8, -0.4], "r²SCAN+rVV10": [-8.5, -4.7, -2.0], "optB88-vdW": [-5.7, -2.3, 0.0], "RPBE": [-5.1, -1.9, 0.4], "range": [3.4, 2.8, 2.4], "range_without_RPBE": [2.8, 2.4, 2.0]}}}, "in_rev-vdW-DF2": {"apart": {"NH2N*": "N to 3 Rh", "NH2*": "N to 2 Rh", "N*": "N to 3 Rh"}, "along_the_path": {"before": {"eV_against_the_top_on_the_structures_mesh": -0.55, "parting_N1–N2_Å": 1.43, "bonded": "N to 2 Rh; N to 1 Rh"}, "top": {"eV_against_the_top_on_the_structures_mesh": 0.0, "parting_N1–N2_Å": 2.0, "bonded": "N to 2 Rh; N to 1 Rh"}, "after": {"eV_against_the_top_on_the_structures_mesh": -1.96, "parting_N1–N2_Å": 4.4, "bonded": "N to 3 Rh; N to 2 Rh"}}, "at_the_top": {"bonds_to_the_slab_Å": {"N1–Rh(s)": [1.9, 1.9], "N2–Rh(s)": [1.99]}, "own_bonds_Å": {"N2–H3": 1.02, "N2–H4": 1.02}, "bader_charge_e": -0.58, "bader_charges_e": {"N1": -0.53, "N2": -0.82, "H3": 0.38, "H4": 0.38}, "work_function_eV": {"clean": 5.43, "with_it": 4.97}, "d_band_centre_of_the_bonded_atoms_when_clean_eV": -1.77, "largest_move_of_a_slab_atom_Å": 0.15, "wavenumbers_cm-1": "407i 153 174 405 471 527 572 632 680 1453 3360 3483", "structure_Å": "N1 0.00 0.00 1.41; N2 -1.65 0.95 2.03; H3 -2.11 0.24 2.59; H4 -1.26 1.71 2.60; Rh(s) -0.79 -1.11 0.09; Rh(s) 0.57 1.24 0.09; Rh(s) -2.19 1.26 0.14"}}, "run_times": ["a search for a fragment's poses with the learned potential PET-MAD (68 atoms): 96 s on 16 vCPUs (AMD EPYC).", "a search for a step's saddles with the learned potential PET-MAD (68 atoms): 571 s on 16 vCPUs (AMD EPYC).", "rev-vdW-DF2 search for a saddle and its ends in our DFT code, with the learned potential PET-MAD choosing the steps (68 atoms): 692 s on 16 vCPUs (AMD EPYC).", "rev-vdW-DF2 relaxation of a slab in our DFT code (64 atoms): 27 s on 16 vCPUs (AMD EPYC).", "rev-vdW-DF2 single point on a slab in our DFT code, with a search for lower electronic states, 3 runs (64 to 68 atoms): 21 to 343 s each on 16 vCPUs (AMD EPYC).", "r²SCAN+rVV10 single point on a slab in our DFT code, with a search for lower electronic states, 2 runs (64 to 68 atoms): 103 to 216 s each on 16 vCPUs (AMD EPYC).", "optB88-vdW single point on a slab in our DFT code, with a search for lower electronic states, 2 runs (64 to 68 atoms): 43 to 50 s each on 16 vCPUs (AMD EPYC).", "RPBE single point on a slab in our DFT code, with a search for lower electronic states, 2 runs (64 to 68 atoms): 26 to 48 s each on 16 vCPUs (AMD EPYC).", "searches for saddles and their ends with a learned potential, and not DFT (68 atoms): 16 s on one shared H100.", "rev-vdW-DF2 force constants of an adsorbate by finite differences in our DFT code (68 atoms): 344 s on 16 vCPUs (AMD EPYC)."]}